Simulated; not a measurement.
{"formula": "BaMg6Al2", "space_group": "P4/mmm", "property": "orbital make-up of the electronic states", "method": {"name": "r²SCAN, with Löwdin's projections of the states", "program": "our DFT code", "known_error": "In our tests on 61 crystals, our DFT code and VASP agreed within 0.05 eV on a centre and 1 point on a share nine times in ten, but another choice of orbitals often changes a share by 10 to 60% of itself, and typically moves a centre by 0.1 eV, or by 0.3 for an early metal's d and 0.7 for a metal's p."}, "notes": ["Our DFT code projects the states on free atoms' orbitals, made orthogonal by Löwdin's method, and our own script averages over energy, so counts and shares are approximate.", "A shell's centre is the mean energy of the middle 80% of its filled states, over all its element's atoms, and its marks are the means around their 10% and 90% points. Its count includes its share of the bonds, so a formally empty shell has one too.", "Energies are from the Fermi level, and states are counted down to −17 eV. A shell may have gaps between its marks, so its centre is a mean and needn't be a level. Weight in a distant band can pull a mark far out, and the centre too.", "Densities of states are of both spins, and are converged to about 5%, except beside narrow peaks and in dips. Those at the Fermi level are averaged over about 0.1 eV, so beside a steep edge they take in its tail.", "The empty d shell of Ba is projected on for the shares, and not for the counts.", "The d shell of Ba is wide enough to take in part of the neighbours' states, so its weight at the Fermi level can be too high.", "These states are calculated without spin–orbit coupling, which would split Ba 5p."], "caution": "Some of these results are doubtful; see the notes after them.", "values": {"filled_shells": {"Ba 5p": {"electrons_per_atom": 6.0, "centre_eV": -13.56, "lower_mark_eV": -13.6, "upper_mark_eV": -13.4}, "Al 3p": {"electrons_per_atom": 3.3, "centre_eV": -1.8, "lower_mark_eV": -4.6, "upper_mark_eV": -0.4}}, "states_at_the_fermi_level_per_eV_per_atom": 0.37, "mean_states_per_eV_per_atom_in_ranges_from_the_fermi_level": {"−1.5 to 0 eV": 0.5, "−0.3 to 0 eV": 0.41, "0 to 0.3 eV": 0.37, "0 to 1.5 eV": 0.41}, "shares_at_the_fermi_level_percent": {"Al 3p": 30, "Ba 5d": 19, "the rest": 51}, "states_at_the_fermi_level_per_eV_per_atom_of_its_element": {"Ba 5d": 0.63, "Al 3p": 0.51}}, "structure": {"cell": {"a": 4.817, "c": 9.764}, "sites": [["Ba", "1a", 0, 0, 0], ["Mg", "1b", 0, 0, 0.5], ["Mg", "1d", 0.5, 0.5, 0.5], ["Mg", "4i", 0, 0.5, 0.2953], ["Al", "2h", 0.5, 0.5, 0.1377]], "relaxed_in": "r²SCAN", "starting_structure": "a calculated one from the Alexandria database"}, "ground_state": {"method": "r²SCAN", "program": "our DFT code", "energy_above_hull_meV_per_atom": 18, "magnetic_order": "none"}, "notes_on_the_results": {"notes": ["Within 1.5 eV of the Fermi level the density of states, per eV and atom and averaged over about 0.1 eV, is highest (0.60) at −1.10 eV. It stays above half of that from −2.58 to +0.62 eV, which reaches beyond those 1.5 eV. Within 1.5 eV of the Fermi level it is lowest (0.29) at +0.75 eV.", "The rest of the states lies in shells that aren't named, such as most elements' outer s, or in no orbital, as between the atoms. At the Fermi level it is so large that the named shells are a poor description. Most metals' empty p shells aren't projected on, so their neighbours' counts and shares take in part of that weight."]}, "run_times": {"this_property": ["Our DFT code, r²SCAN single point with density of states, 2 runs (9 atoms, 256 k-points, 1,372-point k-mesh for the density of states): 12 to 13 s each on 16 vCPUs (AMD EPYC).", "Of these, the runs added for the analysis of the shells (methods run: r²SCAN) used 3.2 vCPU-minutes.", "Of these, the runs added for the analysis of the Fermi level (methods run: r²SCAN) used 3.5 vCPU-minutes.", "A calculation may also rest on runs that weren't added for it."]}}